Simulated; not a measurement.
{"formula": "Y3Si5", "space_group": "Fdd2", "property": "plasma frequency and Fermi velocity", "method": {"name": "r²SCAN", "program": "The DFT code and BoltzTraP2 26.3.1", "known_error": "In our tests on 28 metals, its plasma frequencies missed the measured ones by 13% in the median and were mostly too high, most of all in the magnets Fe and FeSn, at 1.7 and 2.6 times the measured."}, "notes": ["BoltzTraP2 interpolated the bands from 790 irreducible k-points. The sums over the Fermi surface are at 300 K, without spin–orbit coupling. The plasma frequency is Drude's, unscreened. All electrons are taken to have one mean free path λ, which isn't calculated. Correlations that make electrons heavier are left out."], "caution": "The crystal's structure or ground state is in some doubt; see the notes after the results.", "values": {"plasma_frequency_eV": 2.56, "rms_fermi_velocity_1e5_m_per_s": 3.54, "resistivity_times_mean_free_path_1e-16_ohm_m2": 28.5, "lowest_plasma_frequency_eV": 2.13, "highest_plasma_frequency_eV": 3.12, "resistivity_times_mean_free_path_along_best_axis_1e-16_ohm_m2": 20.9, "resistivity_times_mean_free_path_along_worst_axis_1e-16_ohm_m2": 37.2}, "structure": {"cell": {"a": 5.658, "b": 16.945, "c": 13.466}, "sites": [["Y", "8a", 0, 0, 0], ["Y", "16b", -0.0002, 0.1687, 0.5046], ["Si", "8a", 0, 0, 0.4362], ["Si", "16b", 0.0135, 0.3358, 0.5867], ["Si", "16b", 0.0224, 0.1738, 0.9117]], "relaxed_in": "r²SCAN", "starting_structure": "a calculated one from the Alexandria database"}, "ground_state": {"method": "r²SCAN", "program": "dft", "energy_above_hull_meV_per_atom": 7, "magnetic_order": "none"}, "notes_on_the_results": {"notes": ["The plasma frequency is 3.12 eV along b, 2.33 along a and 2.13 along c, with a root mean square of 2.56.", "The resistivity times λ is 20.9 × 10⁻¹⁶ Ω m² along b, 33.0 along a and 37.2 along c, with a harmonic mean of 28.5.", "The remaining notes are on the crystal's structure and ground state.", "The crystal lies 7 meV per atom above another structure of this formula, one from our own calculations in space group P-62c."]}, "run_times": {"this_property": ["r²SCAN single point with band energies, 7 runs (16 atoms, 160 k-points): from 21 s (bands at 57 k-points) to 74 s (bands at 790 k-points) on 16 vCPUs, summing to 4.6 min.", "BoltzTraP2, band interpolation and Boltzmann transport, 4 runs (16 atoms, 6 bands): from 3 s (57 irreducible k-points) to 5 s (790 irreducible k-points) on 4 vCPUs (AMD EPYC), summing to 15 s.", "Together these used 75 vCPU-minutes."]}}